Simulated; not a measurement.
{"formula": "BaS", "space_group": "Fm-3m", "property": "the electronic and static permittivities, Born charges and optical vibrations at Γ", "method": {"name": "the dielectric response, starting from the crystal as relaxed in HSE06", "program": "our DFT code", "run_in": "HSE06", "as_run": ["Our DFT code calculated the response to a field and the vibrations at Γ by perturbation theory in HSE06, for the relaxed crystal."], "by_quantity": ["birefringence: HSE06, of the electrons alone, at long wavelengths; in size", "refractive index: HSE06, of the electrons alone, at long wavelengths"], "in_general": "Perturbation theory gives the electronic permittivity and, except in most magnets, the Born charges. Where it can't take the ground state's functional, another stands in. Harmonic vibrations give the ions' part. Against measurements, r²SCAN's electronic permittivity was typically 5% off (HSE06's 2%), at worst 31% high or 66% low, and the top frequency 3%. Across 120 crystals, r²SCAN's static permittivity was typically 4% off below 20, and 21% above. Our DFT code gives the electrons' response and force constants. A repeat uses VASP. Our own scripts take slopes where runs give only forces or Berry phases, impose symmetry and sum rules, find the modes, and apply Gonze and Lee's formulas."}, "notes": ["Our DFT code calculated the response to a field and the vibrations at Γ by perturbation theory in HSE06, for the relaxed crystal."], "values": {"electronic_permittivity": 4.28, "static_permittivity": 13.4, "refractive_index": 2.068, "birefringence": 0, "lowest_optical_vibration_at_Γ_in_cm⁻¹": 144, "highest_vibration_at_Γ_without_the_longitudinal_shift_in_cm⁻¹": 144, "highest_vibration_at_Γ_with_the_longitudinal_shift_in_cm⁻¹": 254}, "structure": {"cell": {"a": 6.405}, "sites": [["Ba", "4a", 0, 0, 0], ["S", "4b", 0.5, 0.5, 0.5]], "relaxed_in": "HSE06", "starting_structure": "a measured one from the Crystallography Open Database"}, "notes_on_the_results": {"notes": ["Electronic permittivity ε∞, with the ions held: 4.28. Well below the gap and above the vibrations, the mean gives a refractive index of 2.068.", "Born charges in e, as means over directions: Ba +2.55, S −2.55.", "Static permittivity, with the ions free and the cell held: 13.4. The ions' part comes from the vibration at 144 cm⁻¹, whose kinetic energy is 81% S and 19% Ba.", "Optical vibrations at Γ, without the longitudinal shift, in cm⁻¹: 144* (×3). Those marked * are infrared-active. With the field that a long polar wave brings, the highest frequency in any direction is 254 cm⁻¹."]}, "run_times": {"this_calculation": ["Our DFT code, HSE06 DFPT Γ-point phonons with their ground state (2 atoms, 6×6×6 k-mesh): 51 s on 16 vCPUs (Intel Xeon).", "Our DFT code, HSE06 single point (2 atoms, 4×4×4 k-mesh): 3 s on 16 vCPUs (Intel Xeon).", "Our DFT code, HSE06 DFPT permittivity and Born charges with their ground state (2 atoms, 4×4×4 k-mesh, 6×6×6 k-mesh for the field's response in a reduced basis, 3×3×3 k-mesh for the exact exchange in that response): 64 s on 16 vCPUs (Intel Xeon).", "Together these used 31 vCPU-minutes."]}}